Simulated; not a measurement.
{"formula": "Ca2Rh2CuSi3", "space_group": "Amm2", "property": "relaxed structure and formation energy", "method": {"name": "r²SCAN", "program": "dft", "known_error": "On alloys and other crystals with few anions or none in our tests, it missed measured formation enthalpies by 0.05 eV per atom and volumes by 1.5% on average. Its competing phases and elements may have used any of our builds. Put on one zero, their energies agreed within 0.13 meV per atom in nine of ten, but about one magnetic run in fifty ended in another state."}, "notes": ["A learned potential took the relaxation's first steps, and DFT finished it. No distortion of lower symmetry was looked for, except any that an order of spins or orbitals brings, so the crystal may be unstable against one.", "The hull is built from a list of measured and predicted phases of these elements, in the same method. Most of those were relaxed by a learned potential and then loosely by DFT, which in a few left the potential's cell as it was.", "In our tests the cohesive energies of 22 transition metals missed by 0.4 eV per atom on average, and a compound carries its elements' errors in proportion.", "The states at the Fermi level are averaged over about 0.1 eV.", "A label such as Ca1 counts that element's sites, in the structure's order.", "The formation energy is relative to fcc Ca, fcc Rh, fcc Cu and diamond Si.", "Our list of phases has no other structure of this formula, so none was compared."], "structure": {"cell": {"a": 4.096, "b": 4.158, "c": 16.534}, "sites": [["Ca", "2a", 0, 0, 0], ["Ca", "2b", 0.5, 0, 0.2022], ["Rh", "2a", 0, 0, 0.3499], ["Rh", "2b", 0.5, 0, 0.8516], ["Cu", "2a", 0, 0, 0.6354], ["Si", "2a", 0, 0, 0.7778], ["Si", "2b", 0.5, 0, 0.4246], ["Si", "2b", 0.5, 0, 0.569]], "relaxed_in": "r²SCAN", "before_relaxation": {"source": "a calculated one, made by putting other elements into a structure from the Materials Project or the Crystallography Open Database and relaxing it with the learned potential PET-OMat", "space_group": "Amm2", "cell": {"a": 4.119, "b": 4.14, "c": 16.826}, "sites": [["Ca", "2a", 0, 0, 0], ["Ca", "2b", 0.5, 0, 0.2021], ["Rh", "2a", 0, 0, 0.3509], ["Rh", "2b", 0.5, 0, 0.8514], ["Cu", "2a", 0, 0, 0.6354], ["Si", "2a", 0, 0, 0.7779], ["Si", "2b", 0.5, 0, 0.4244], ["Si", "2b", 0.5, 0, 0.5676]]}}, "values": {"formation_energy_eV_per_atom": -0.82, "energy_above_hull_meV_per_atom": 0, "cohesive_energy_eV_per_atom": 4.94, "band_gap_eV": 0.0, "states_at_fermi_level_per_eV_per_atom": 0.32, "unenhanced_sommerfeld_coefficient_mJ_per_K2_per_mol_of_atoms": 0.76, "density_g_per_cm3": 5.12, "volume_Å3_per_atom": 17.6, "magnetic_order": "none", "dimensions_of_bonding": 3, "is_polar": true, "nearest_neighbours_Å": {"Cu–Si": 2.32, "Rh–Si": 2.38, "Si–Si": 2.39, "Ca–Si": 3.03, "Ca–Cu": 3.06}, "neighbours": {"Ca1": "2 Cu at 3.06 Å, 8 Si (4 at 3.13 and 4 at 3.17 Å) and 4 Rh (2 at 3.20 and 2 at 3.24 Å) [1 more Si at 3.67 Å]", "Ca2": "6 Si (2 at 3.03 and 4 at 3.17 Å), 4 Cu at 3.12 Å and 4 Rh (2 at 3.19 and 2 at 3.23 Å) [1 more Si at 3.68 Å]", "Rh1 and Rh2": "4 Si at 2.38 to 2.40 Å, 4 Rh at 2.92 Å and 4 Ca at 3.19 to 3.24 Å", "Cu": "3 Si (2 at 2.32 and 1 at 2.35 Å) and 6 Ca (2 at 3.06 and 4 at 3.12 Å)", "Si1": "1 Cu at 2.35 Å, 4 Rh (2 at 2.38 and 2 at 2.40 Å) and 4 Ca at 3.17 Å [1 more Ca at 3.67 Å]", "Si2": "1 Si at 2.39 Å, 4 Rh (2 at 2.39 and 2 at 2.40 Å) and 4 Ca at 3.17 Å [1 more Ca at 3.68 Å]", "Si3": "2 Cu at 2.32 Å, 1 Si at 2.39 Å and 6 Ca (2 at 3.03 and 4 at 3.13 Å)"}, "shortest_distances_of_other_pairs_Å": {"Ca–Ca": 3.92}, "lowest_mixture_of_other_formulas": [{"formula": "CaRh2Si2", "space_group": "I4/mmm", "share_of_atoms": 0.625, "formation_energy_eV_per_atom": -1.046, "structure_is_from": "the Materials Project"}, {"formula": "CaCu2Si", "space_group": "P6_3/mmc", "share_of_atoms": 0.219, "formation_energy_eV_per_atom": -0.344, "structure_is_from": "Alexandria"}, {"formula": "Ca2CuSi3", "space_group": "Fmmm", "share_of_atoms": 0.094, "formation_energy_eV_per_atom": -0.568, "structure_is_by_analogy": true}, {"formula": "Ca5Si3", "space_group": "I4/mcm", "share_of_atoms": 0.062, "formation_energy_eV_per_atom": -0.564, "structure_is_from": "the Materials Project"}], "energy_above_that_mixture_meV_per_atom": -2}, "notes_on_the_results": {"notes": ["The relaxed crystal is itself among the listed phases, one built by analogy with a form of Nd₂Rh₂CuSi₃.", "No lower state came from starting with parallel or opposed spins."]}, "run_times": {"relaxation_and_ground_state": ["r²SCAN single point, 8 runs (8 atoms): from 12 s (280 k-points, light settings) to 31 s (576 k-points) on 4 vCPUs (AMD EPYC), summing to 2.7 min.", "r²SCAN single point, 4 runs (16 atoms, spin-polarised, light settings): from 18 s (140 k-points) to 30 s (144 k-points) on 16 vCPUs (AMD EPYC), summing to 92 s.", "r²SCAN relaxation (8 atoms, 270 k-points, 6 steps): 12 s on 16 vCPUs (AMD EPYC).", "r²SCAN single point with band energies (8 atoms, 320 k-points, bands at 258 k-points): 12 s on 16 vCPUs (AMD EPYC).", "Together these used 42 vCPU-minutes."]}}